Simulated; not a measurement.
{"formula": "Ca4Mg[B4O6(OH)6](CO3)2", "space_group": "C2/m", "property": "surface energy and band edges", "of": {"face": "(1 1 0)", "termination": "O, with H at 0.12 Å beneath it as cut"}, "method": {"name": "r²SCAN+rVV10 on a slab, with HSE06 for the band edges that are marked so", "program": "dft", "known_error": "In our tests on ten faces, ionisation energies were on average 0.4 eV off in HSE06 and 0.8 in r²SCAN, and up to 1.1 and 1.7 too low (MgO), and seven faces' affinities 0.3 and 0.4 eV off on average, and up to 0.9 and 1.2; the surface energy is untested."}, "notes": ["The band edges are the crystal's own, and leave out the face's states in the gap.", "The cut breaks 14.2 Ca–O (2.43 to 2.82 Å) bonds per nm², for the two new faces together.", "The slab is bare and stoichiometric. A learned potential (PET-OMat) chose its cut and starting positions, from which r²SCAN+rVV10 relaxed it, with its middle held. A reconstruction may have been missed.", "The remaining notes are on the crystal's structure and ground state.", "The gap in r²SCAN+rVV10 is typically 20 to 30% too narrow, by our tests."], "caution": "Some of these results are doubtful; see the notes after them.", "structure": {"cell": {"a": 17.286, "b": 8.53, "c": 4.447, "beta": 101.37}, "sites": [["Ca", "8j", 0.1569, 0.2332, 0.1442], ["Mg", "2a", 0, 0, 0], ["H", "4i", 0.2181, 0, 0.6795], ["H", "8j", 0.0073, 0.3968, 0.2105], ["B", "4h", 0, 0.2288, 0.5], ["B", "4i", 0.099, 0, 0.6141], ["C", "4i", 0.3101, 0, 0.2546], ["O", "4i", 0.1025, 0, 0.303], ["O", "4i", 0.1803, 0, 0.8139], ["O", "4i", 0.3532, 0, 0.0503], ["O", "8j", 0.0455, 0.3271, 0.3255], ["O", "8j", 0.0569, 0.138, 0.7189], ["O", "8j", 0.2128, 0.3679, 0.6491]], "relaxed_in": "r²SCAN+rVV10", "starting_structure": "a measured one from the Crystallography Open Database", "slab": {"atoms": 105, "thickness_A": 22.9, "surface_cell": {"a": 4.45, "b": 9.64, "gamma": 100.2}}}, "values": {"surface_energy_J_per_m2": null, "ionisation_energy_eV": 6.11, "electron_affinity_eV": 0.7, "ionisation_energy_hse06_eV": 6.97, "electron_affinity_hse06_eV": 0.23, "gap_at_face_eV": 4.34, "filled_surface_states_above_valence_top_eV": 0.59, "empty_surface_states_below_conduction_bottom_eV": 0.48, "tensile_surface_stress_averaged_over_directions_N_per_m": 0.5, "outer_atoms_move_out_from_slab_middle_A": {"O": -0.33}}, "ground_state": {"method": "r²SCAN+rVV10", "program": "dft", "energy_above_hull_meV_per_atom": 32, "magnetic_order": "none"}, "notes_on_the_results": {"notes": ["Relaxed in a learned potential, the crystal would itself distort in this face's cell. That may have lowered the surface energy by up to 0.35 J/m², so it isn't given as a value. The slab's free planes may have distorted too, so its other values are less sure.", "Relaxing moves H atoms by up to 1.2 Å, so the values are of a face that has rearranged, and may no longer end as it was cut.", "The lowest of the face's empty states lies only 1.18 eV under the vacuum level, and so may reach well outside the face."]}, "run_times": {"this_property": ["The learned potential PET-OMat, first guess at the structure, which DFT may not use (35 atoms): 10 s on 4 vCPUs (Intel Xeon).", "The learned potential PET-OMat, screening and relaxations of candidate slabs, 4 runs: from 2.8 min (at most 128 atoms, 1 face) to 15 min (at most 128 atoms, 10 faces) on 16 vCPUs (Intel Xeon), summing to 37 min.", "r²SCAN+rVV10 relaxation in a fixed cell, 6 runs (8 k-points, cell with vacuum): from 44 s (105 atoms, 6 steps) to 2.8 min (175 atoms, 10 steps) on 16 vCPUs (Intel Xeon), summing to 8.1 min.", "r²SCAN+rVV10 single point, 11 runs: from 6 s (35 atoms, 60 k-points) to 78 s (175 atoms, 10 k-points, cell with vacuum) on 16 vCPUs, summing to 4.6 min.", "r²SCAN+rVV10 single point with band energies, 4 runs: from 11 s (35 atoms, 30 k-points, bands at 1 k-point) to 4.9 min (175 atoms, 10 k-points, bands at 26 k-points, cell with vacuum) on 16 vCPUs, summing to 8.8 min.", "HSE06 single point, 3 runs: from 18 s (35 atoms, 30 k-points) to 2.3 min (70 atoms, 6 k-points, cell with vacuum) on 16 vCPUs (Intel Xeon), summing to 3.7 min.", "Together these used 17 vCPU-hours.", "These runs were for 3 cuts of its faces together."]}}